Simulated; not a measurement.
{"film": "amorphous InGaZnO₄ of low density (5.24 g/cm³)", "defect": "one N in place of an O", "series": "N atoms in place of O in amorphous InGaZnO₄ of low density (5.24 g/cm³), from site to site", "method": "Plane-wave PAW DFT in our DFT code, at the one k-point (¼, ¼, ¼) and at the film's own fixed lattice. r²SCAN found the structures, with the middle of a smooth cutoff at 330 eV in the searches and then at 540 eV. HSE06, DD-PBE0 and HISS are single points at those structures, at 510 eV. DD-PBE0 has 1/ε∞ = 0.307 of exact exchange, by the film's calculated ε∞, and HISS is a double range-separated hybrid. An even number of electrons was relaxed without spin, and then tested for a lower magnetic state in r²SCAN, but not in the hybrids. \"HSE06, relaxed\" is no single point, but has each structure converged again in HSE06. At each charge DFT relaxed starting structures about the site. Where a first round of those gave a form of the wanted sort, with an even number of electrons, a learned potential proposed more. The lowest form of that sort was taken, which needn't be the lowest in the cell. Where hops were searched, it then settled, step by step, into any lower minimum that it reaches with its charge kept, either over less than 0.2 eV or, if that minimum is no hop away, by a way no higher than its lowest hop. The film wasn't annealed about it. At −1 it's the ion N³⁻ at the chosen O's site, or within 2.5 Å of it. At 0 that N has one hole, and at +1 it's bonded to a neighbouring O, wherever the two then lie. A lone N with two holes, or one that is bonded to several O, wasn't searched. A single hole counts as trapped if two atoms have at least 0.45 of its spin in r²SCAN, by Hirshfeld's moments. r²SCAN tends to spread a hole, and to distort the film too little about it. It may find none where a hybrid would, and the hybrids' single points may bind one too weakly. That, or a missed form, would make the correlation energy U too low. A formation energy has the Fermi level at the same method's conduction edge, counts N from ½N₂ and O from ½O₂ at rest, and has Kumagai and Oba's correction for a charge's images. A level (q/q′) is the Fermi level at which those charges' lowest forms tie. Unless they say otherwise, levels are counted from the same method's conduction edge in the perfect cell, with its atoms at rest, so a positive one is in the band. The valence edge is that cell's highest filled level, and a level under it means that the holes would rather be in the band. Two charges' forms may lie at different places, and what is calculated from both then includes the energy of that move. The edges are from a 2×2×2 mesh through Γ. Electrons that spread over more than a quarter of the atoms are the band's, and give no value. Atoms' charges and spins, lengths and harmonic wavenumbers are r²SCAN's, the last with all but the defect's own atoms held. A free energy adds the ideal gases, those atoms' modes and an O₂'s spin states, less the chosen O's three modes for each O of the film that those atoms include or replace, and no other change in the film's vibrations or edges. To see whether the glass itself had relaxed, each of r²SCAN's forms was undone and relaxed, which can miss a gain. A form one hop away wasn't, and may include one. It's the end of a hop that was recorded, and others may end lower. In, Ga and Zn count as bonded to O, F or N within 2.65, 2.35 and 2.5 Å, and to Cl within 0.35 more. Two anions are bonded within 2.1 Å, or 2.3 with Cl. A metal's count of O leaves out an added O₂. Its bond to O is broken or made if it passes that length by 0.15 Å on both sides. Coordinates are in Å from the middle of the defect's anions, or from the O that has most of a lone hole, as are a form's distances to the chosen site and to other forms. The film's change leaves out any atom that is added or taken out, with its bonds.", "film's_making": "The film is modelled by 8 cubic, periodic and stoichiometric cells of 168 atoms, with no surface and no hydrogen of their own. A learned potential cooled each from a melt, at 10 K/ps from 1,900 to 700 K, in a swollen box that it then released, which left it less dense, with wider voids. r²SCAN relaxed the cells to zero pressure, though a cube keeps a shear stress of about 1 GPa, and aged them: it put a vacancy (neutral, and +2) or a proton at each O, or a hydride beside each metal atom, relaxed, undid that and relaxed again, and kept any form that was over 0.04 eV lower with no O–O or metal–metal bond. A wider search can still find lower ones. A sputtered or ALD film isn't made so, and its structure may differ.", "known_errors": "At 30 sites of ten such defects in three compositions, r²SCAN's search was repeated with up to twice the starts and other random shakes. Of their 55 forms, 51 kept their energy within 0.05 eV. The other four differed by 0.3 to 0.5 eV (20 to 35% of r²SCAN's mean gap), two each way, so a search can miss a lower form. In cells four times as large, relaxed again in r²SCAN at the lower cutoff and with no new search, 55 formation energies moved by 0.13 eV, and 39 levels by 0.12 (root mean squares; both about 9% of that gap). Those of charged added O, of two holes and of two trapped electrons moved by up to 0.5. At the same structures, 16 r²SCAN levels differed in VASP by 0.04 eV, and 47 formation energies by 0.08 (root mean squares; 3 and 6% of that gap). From each method's conduction edge, 27 two-electron levels of added O, and of N, F or Cl in an O's place, lay on average 0.60 eV higher in r²SCAN than in the RPA with G₀W₀'s edge, and 0.42 higher in HSE06 (20 and 14% of G₀W₀'s gap). DD-PBE0's and HISS's differed from the RPA's by 2 and 4% of it (root mean squares).", "lab_check": "No energy or level of this defect in an amorphous film was compared with a measurement, so those and their trends with composition are unchecked. In crystals, the enthalpies of making Zn₃N₂, GaN and InN from their metals' oxides and N₂, with O₂ given off, were compared with measured ones, at 298 K and with r²SCAN's harmonic modes. HSE06's were 8% too low (0.39 eV for each N; a root mean square), which misses our bar of 0.2 eV, DD-PBE0's 8%, r²SCAN's 6% and HISS's 3%. HSE06's changes between metals were off by 22% of the measured changes, within our bar of 50%. In crystalline ZnO, the (0/−1) level's depth under the conduction edge was compared with a measured optical threshold. HSE06's was 45% too shallow (0.95 eV), which misses our bar of 0.3 eV, r²SCAN's 72%, DD-PBE0's 30% and HISS's 27%, though a threshold can overstate a level's depth. There HSE06 puts most of the neutral form's hole on N, as is observed. The level's change between oxides is unchecked. HSE06's gap of amorphous InGaZnO₄ is 21% under measured ones, and DD-PBE0's and HISS's are 8 to 9% over.", "cell": {"atoms": "In24 Ga24 Zn24 O96", "side_Å": 13.11, "film's_density_g/cm³": 5.24}, "site": "cell 2, site 87 (In2Zn), an O that was chosen at random, apart from its cell's others", "that_O_in_the_perfect_film": {"its_metals_(and_how_many_O_each_has)": "Zn at 2.00 Å (5 O), In at 2.04 Å (5 O), In at 2.05 Å (5 O)", "Bader_charge_e": -1.24, "electron's_potential_energy_over_the_mean_at_O_eV": 0.5, "atoms_within_3.5_Å_of_it_xyz": "O 0.00 0.00 0.00; Zn 0.02 -0.96 -1.76; In 0.76 1.89 -0.16; In -1.95 -0.48 0.44; O -1.44 -2.16 -0.82; O -1.28 0.46 -2.54; O -0.68 -0.40 2.86; O 1.91 -0.13 2.34; O 1.58 0.30 -2.62; Ga 0.82 -1.58 2.59; O -1.12 2.92 -0.62; Zn 0.54 1.14 2.94; O 1.03 2.68 1.75; O 0.81 -2.94 1.41; O 3.02 1.69 -0.22"}, "cell's_gap_eV": {"r²SCAN": 1.27, "HSE06": 2.42, "DD-PBE0": 3.67, "HISS": 3.29, "HSE06, relaxed": 2.49}, "calculated_static_permittivity_in_the_correction": 10.0, "charges": [{"charge": "+1", "starting_structures": "42", "it_is": "N bonded to an O", "bonds": ["O–N at 1.532 Å"], "its_anions": [{"atom": "O", "its_metals_(and_how_many_O_each_has)": "Zn at 2.00 Å (5 O), In at 2.14 Å (5 O), In at 2.45 Å (6 O)", "Bader_charge_e": -0.93}, {"atom": "N", "its_metals_(and_how_many_O_each_has)": "Zn at 1.96 Å (3 O), In at 2.15 Å (4 O), In at 2.16 Å (4 O)", "Bader_charge_e": -0.81}], "from_the_chosen_site_Å": 1.5, "film's_change": {"furthest_move": "Zn by 1.15 Å", "move_over_0.5_Å": "1 Zn, 1 In and 3 O", "bonds_broken": "1 In–O and 2 Zn–O", "bonds_made": "1 In–O and 1 Zn–O"}, "atoms_within_3.5_Å_xyz": "O -0.35 0.21 -0.65; N 0.35 -0.21 0.65; Zn 1.72 -1.38 -0.14; In -1.40 -1.01 1.62; In 1.37 1.62 1.14; Zn -1.70 1.69 -0.74; In -0.80 -1.14 -2.24; O 2.47 0.09 -1.34; O -0.51 2.69 0.71; O -1.03 -2.62 0.25; In 1.09 1.52 -2.13; O 1.13 -2.30 -1.87; O 1.94 2.70 -0.59", "its_own_atoms'_wavenumbers_cm⁻¹": [753, 636, 598, 480, 342, 283], "formation_energy_eV": {"r²SCAN": 4.96, "HSE06": 5.02, "DD-PBE0": 5.51, "HISS": 5.36, "HSE06, relaxed": 5.06}, "of_which_the_images'_correction_in_r²SCAN_eV": 0.14, "to_add_for_a_free_energy_eV": {"against": "1 bar of N₂ and 0.2 bar of O₂"}}, {"charge": "0", "starting_structures": "8, of which 1 shared their charge with a band, or had no bond to hold it and 5 spread the hole over many atoms", "its_anions": [{"atom": "N", "its_metals_(and_how_many_O_each_has)": "Zn at 1.96 Å (4 O), In at 2.08 Å (4 O), In at 2.11 Å (4 O)", "Bader_charge_e": -1.07, "spin": 0.78}], "atoms_with_at_least_0.1_of_the_hole's_spin": [{"atom": "N", "its_metals_(and_how_many_O_each_has)": "Zn at 1.96 Å (4 O), In at 2.08 Å (4 O), In at 2.11 Å (4 O)", "Bader_charge_e": -1.07, "spin": 0.78, "is_the_defect's_own_atom": true}], "from_the_chosen_site_Å": 0.11, "film's_change": {"furthest_move": "O by 0.09 Å"}, "atoms_within_3.5_Å_xyz": "N 0.00 0.00 0.00; Zn 0.07 -1.04 -1.65; In 0.79 1.93 -0.04; In -1.98 -0.52 0.51; O -1.24 0.44 -2.38; O -1.47 -2.23 -0.74; O 1.89 -0.16 2.38; O 1.65 0.31 -2.57; O -0.66 -0.43 3.01; O -1.11 2.94 -0.51; Ga 0.83 -1.62 2.72; Zn 0.55 1.13 3.05; O 0.80 -2.95 1.51; O 1.07 2.68 1.87", "formation_energy_eV": {"r²SCAN": 4.42, "HSE06": 4.47, "DD-PBE0": 4.47, "HISS": 4.52, "HSE06, relaxed": 4.47}}, {"charge": "−1", "starting_structures": "34", "it_is": "a nitride ion", "its_anions": [{"atom": "N", "its_metals_(and_how_many_O_each_has)": "Ga at 1.88 Å (3 O), Zn at 1.98 Å (4 O), In at 2.09 Å (4 O), In at 2.14 Å (4 O)", "Bader_charge_e": -1.52}], "from_the_chosen_site_Å": 0.08, "film's_change": {"furthest_move": "Zn by 1.32 Å", "move_over_0.5_Å": "1 Zn, 2 Ga and 2 O", "bonds_broken": "1 Ga–O and 1 Zn–O", "bonds_made": "1 Ga–O and 1 Zn–O"}, "atoms_within_3.5_Å_xyz": "N 0.00 0.00 0.00; Ga 0.57 -0.91 1.55; Zn 0.03 -0.92 -1.75; In 0.69 1.97 -0.04; In -2.10 -0.34 0.20; O -1.58 -2.12 -0.94; O -1.35 0.53 -2.50; O -0.80 -0.30 2.79; O 1.81 0.07 2.45; O 0.70 -2.71 1.25; O 1.61 0.34 -2.76; O -1.24 2.98 -0.61", "its_own_atoms'_wavenumbers_cm⁻¹": [680, 639, 470], "formation_energy_eV": {"r²SCAN": 3.92, "HSE06": 3.67, "DD-PBE0": 3.18, "HISS": 3.47, "HSE06, relaxed": 3.61}, "of_which_the_images'_correction_in_r²SCAN_eV": 0.13, "to_add_for_a_free_energy_eV": {"against": "1 bar of N₂ and 0.2 bar of O₂", "100 °C": -0.04}}], "between_the_charges'_forms_in_r²SCAN_Å": {"+1 and 0": 1.4, "+1 and −1": 1.6, "0 and −1": 0.2}, "levels_from_the_conduction_edge_eV": {"(+1/−1)": {"r²SCAN": -0.52, "HSE06": -0.68, "DD-PBE0": -1.17, "HISS": -0.94, "HSE06, relaxed": -0.72}, "(+1/0)": {"r²SCAN": -0.54, "HSE06": -0.55, "DD-PBE0": -1.04, "HISS": -0.84, "HSE06, relaxed": -0.58}, "(0/−1)": {"r²SCAN": -0.5, "HSE06": -0.81, "DD-PBE0": -1.3, "HISS": -1.05, "HSE06, relaxed": -0.86}}, "those_levels_over_the_valence_edge_eV": {"(+1/−1)": {"r²SCAN": 0.75, "HSE06": 1.74, "DD-PBE0": 2.5, "HISS": 2.34, "HSE06, relaxed": 1.76}, "(+1/0)": {"r²SCAN": 0.73, "HSE06": 1.87, "DD-PBE0": 2.63, "HISS": 2.45, "HSE06, relaxed": 1.9}, "(0/−1)": {"r²SCAN": 0.77, "HSE06": 1.61, "DD-PBE0": 2.37, "HISS": 2.24, "HSE06, relaxed": 1.62}}, "correlation_energy_U,_the_second_electron's_level_less_the_first's_eV": {"r²SCAN": 0.04, "HSE06": -0.26, "DD-PBE0": -0.26, "HISS": -0.21, "HSE06, relaxed": -0.28}, "stablest_of_these_charges_at_the_conduction_edge,_before_any_hop": {"r²SCAN": "−1", "HSE06": "−1", "DD-PBE0": "−1", "HISS": "−1", "HSE06, relaxed": "−1"}, "those_methods_agree_on_it": true, "formation_energy_of_this_site's_bare_vacancy,_before_any_settling_elsewhere,_by_charge_eV": {"+2": {"r²SCAN": 2.76, "HSE06": 2.97, "DD-PBE0": 4.09, "HISS": 4.01, "HSE06, relaxed": 3.06}, "0": {"r²SCAN": 2.94, "HSE06": 2.72, "DD-PBE0": 2.83, "HISS": 3.14, "HSE06, relaxed": 2.73}}, "energy_of_filling_it_from_½N₂,_with_electrons_at_the_conduction_edge_eV": {"from charge 0 to −1": {"r²SCAN": 0.98, "HSE06": 0.95, "DD-PBE0": 0.35, "HISS": 0.33, "HSE06, relaxed": 0.88}, "from charge +2 to −1": {"r²SCAN": 1.16, "HSE06": 0.69, "DD-PBE0": -0.91, "HISS": -0.54, "HSE06, relaxed": 0.55}}, "note_on_the_runs": "A run of rough relaxations has up to four, with the time of all and the steps of the longest.", "run_times": ["rough r²SCAN relaxations of a search, in our DFT code, 45 runs (168 atoms): 79 to 1,950 s each on 4 vCPUs (AMD EPYC, Intel Xeon).", "relaxations with a learned potential, and not DFT, 2 runs (168 atoms): 7 to 10 s each on one shared H100.", "r²SCAN relaxation and single point, in our DFT code, 4 runs (168 atoms): 193 to 432 s each on 8 vCPUs (AMD EPYC, Intel Xeon).", "single points in HSE06, DD-PBE0, HISS, with the search for lower states, in our DFT code, 3 runs (168 atoms): 45 to 102 s each on one H100.", "HSE06 relaxation and single point, in our DFT code, 3 runs (168 atoms): 27 to 63 s each on one H100.", "r²SCAN force constants by finite differences, in our DFT code, 3 runs (168 atoms): 210 to 813 s each on 8 vCPUs (AMD EPYC, Intel Xeon).", "the molecule N₂ in each method, with its modes, in our DFT code (2 atoms): 323 s on 8 vCPUs (Intel Xeon).", "the molecule O₂ in each method, in our DFT code (2 atoms): 46 s on one H200.", "rough r²SCAN relaxations of a search, in our DFT code (168 atoms): 63 s on 8 vCPUs (AMD EPYC).", "single points in HSE06, DD-PBE0, HISS, with the search for lower states, in our DFT code (168 atoms): 43 s on one H200.", "HSE06 relaxation and single point, in our DFT code (168 atoms): 28 s on one H200.", "single points in r²SCAN, HSE06, DD-PBE0, HISS, with the search for lower states, in our DFT code (168 atoms): 124 s on one H200.", "single points in HSE06, with the search for lower states, in our DFT code (168 atoms): 39 s on one H200."]}